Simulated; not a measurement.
{"formula": "FeS2", "space_group": "Pa-3", "property": "relaxed structure and ground state", "method": {"name": "vdW-DF-cx", "program": "VASP 6.6.1", "in_general": "The crystal is relaxed with density functional theory in VASP, a plane-wave PAW code, using vdW-DF-cx, a nonlocal van der Waals functional, with spin. DFT starts from a learned potential's guess (PET-MAD or PET-OMat) where that lies near the starting structure, and from the starting structure too where the guess goes far. A few collinear magnetic orders are tried wherever a moment survives, and the relaxation keeps the starting symmetry unless such an order lowers it. All this is at 0 K, for perfectly ordered crystals, without zero-point energy, spin–orbit coupling or a Hubbard U. VASP gives the energies, forces and stresses, and our own optimiser moves the atoms and the cell, with the stress corrected for the finite cutoff."}, "structure": {"cell": {"a": 5.354}, "sites": [["Fe", "4a", 0, 0, 0], ["S", "8c", 0.3817, 0.3817, 0.3817]], "relaxed_in": "vdW-DF-cx", "starting_structure": "a measured one from the Crystallography Open Database", "before_relaxation": {"space_group": "Pa-3", "cell": {"a": 5.418}, "sites": [["Fe", "4a", 0, 0, 0], ["S", "8c", 0.3848, 0.3848, 0.3848]]}}, "values": {"volume_Å3_per_atom": 12.79, "density_g_per_cm3": 5.19, "formation_energy_eV_per_atom": -0.701, "band_gap_eV": 0.28, "least_direct_gap_eV": 0.36, "magnetic_order": "none"}, "measured": ["Measured at 295 K: a = 5.418 Å (Zuñiga-Puelles et al., Dalton Transactions, 2019; COD 7700358). The relaxed volume is 3.5% smaller. In the measured cell, the relaxed fractional coordinates put every atom within 0.03 Å of its measured place."], "notes_on_the_results": {"notes": ["Relaxed FeS₂: space group Pa-3, 12 atoms in the primitive cell, 12.79 Å³ per atom, 5.19 g/cm³", "Neighbours: Fe has 6 S at 2.23 Å [FeS₆ octahedron, angles 85 to 95°]. S has 1 S at 2.19 Å and 3 Fe at 2.23 Å. The shortest Fe–Fe distance is 3.79 Å.", "Formation energy: −0.701 eV per atom, from ferromagnetic bcc Fe (space group Im-3m) and orthorhombic S₈ (space group Fddd).", "Magnetism: no moments. No lower state came from starting with parallel or opposed spins.", "Band gap (vdW-DF-cx): 0.28 eV, indirect, from a point near k = (0.43, 0, 0) to Γ. The least direct gap is 0.36 eV, at Γ. Here k is in the reciprocal axes of the conventional cell."]}, "run_times": {"this_calculation": ["VASP, vdW-DF-cx single point, 7 runs (12 atoms): from 38 s (32 k-points, spin-polarised, light settings) to 2.7 min (128 k-points, spin-polarised, light settings) on 16 vCPUs, summing to 8.3 min.", "VASP, vdW-DF-cx single point, 3 runs (24 atoms, spin-polarised, light settings): from 4.0 min (4×4×4 k-mesh) to 5.0 min (64 k-points) on 32 vCPUs, summing to 13 min.", "The learned potential PET-OMat, finite-difference Hessian to precondition DFT's relaxation (12 atoms): 9 s on 4 vCPUs (AMD EPYC).", "VASP, vdW-DF-cx relaxation (12 atoms, 54 k-points, 3 steps): 78 s on 16 vCPUs (AMD EPYC).", "VASP, vdW-DF-cx single point with band energies (12 atoms, 128 k-points, bands at 86 k-points): 3.9 min on 16 vCPUs (AMD EPYC).", "Together these used 11 vCPU-hours."]}}